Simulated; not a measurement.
{"formula": "Ca2SeS", "space_group": "P4/nmm", "property": "Seebeck coefficient against doping and temperature", "of": {"carriers": "electrons"}, "method": {"name": "Boltzmann equation at a constant relaxation time, on HSE06's bands with spin–orbit coupling, as our own script fitted them to its levels and r²SCAN's", "program": "The DFT code and BoltzTraP2 26.3.1", "known_error": "In our only tests with gaps over 1 eV in r²SCAN, on three oxides and TiCoSb, whose gaps reach 2.2 eV, it fell short of all 14 measured coefficients, typically by a third. Our checks add no k-points between the lines that a note describes, so a value can occasionally be off by several times what they show, above all where many bands cross near an edge, as in a supercell."}, "notes": ["Each mass is that of one parabolic band with as many electrons and the same conductivity or Seebeck coefficient.", "The values without an axis are for grains of all orientations side by side.", "While one sign of carrier conducts, the coefficient depends on how the relaxation time changes with energy, and not on its length. The second set of values has scattering in proportion to the density of states, which in doped crystals missed measurements by more, nearly always falling short, and sometimes had the wrong sign.", "The highest power factor is sought among the dopings of 10¹⁷ to 10²¹ per cm³ that give the coefficient the carriers' own sign, and leave the Fermi level within 0.5 eV of the gap.", "Doping only moves the Fermi level in the static crystal's bands, which is crude at 10²¹ per cm³. Phonon drag and polarons are left out, and whether the crystal can be so doped or so heated isn't calculated.", "The remaining notes are on the crystal's structure and ground state.", "The gap in r²SCAN is typically 20 to 30% too narrow, by our tests."], "structure": {"origin_choice": 2, "cell": {"a": 4.117, "c": 11.626}, "sites": [["Ca", "2c", 0.25, 0.25, 0.1198], ["Ca", "2c", 0.25, 0.25, 0.6309], ["Se", "2c", 0.25, 0.25, 0.3731], ["S", "2c", 0.25, 0.25, 0.8774]], "relaxed_in": "r²SCAN", "starting_structure": "a calculated one from the Open Quantum Materials Database"}, "values": {"net_doping_per_cm3": [1e+18, 1e+19, 1e+20, 1e+21], "seebeck_coefficient_microvolt_per_K": {"300 K": [-492, -297, -122, -30], "600 K": [-582, -384, -195, -60], "900 K": [-635, -437, -244, -88]}, "seebeck_coefficient_with_scattering_by_density_of_states_microvolt_per_K": {"300 K": [-442, -250, -90, -17], "600 K": [-534, -338, -154, -36], "900 K": [-586, -389, -199, -55]}, "seebeck_coefficient_by_axis_microvolt_per_K": {"a": {"300 K": [-490, -295, -121, -30], "600 K": [-581, -383, -195, -60], "900 K": [-634, -436, -243, -88]}, "c": {"300 K": [-498, -301, -124, -31], "600 K": [-584, -387, -197, -60], "900 K": [-636, -438, -245, -87]}}, "conductivity_over_relaxation_time_1e18_per_ohm_m_s": {"300 K": [0.071, 0.71, 7.0, 63], "600 K": [0.07, 0.7, 6.9, 63], "900 K": [0.068, 0.68, 6.7, 63]}, "conductivity_over_relaxation_time_by_axis_1e18_per_ohm_m_s": {"a": {"300 K": [0.073, 0.73, 7.1, 64], "600 K": [0.071, 0.71, 7.0, 63], "900 K": [0.069, 0.69, 6.8, 63]}, "c": {"300 K": [0.067, 0.67, 6.8, 63], "600 K": [0.067, 0.67, 6.7, 63], "900 K": [0.066, 0.66, 6.6, 62]}}, "fermi_level_above_the_conduction_band_bottom_eV": {"300 K": [-0.08, -0.01, 0.08, 0.35], "600 K": [-0.22, -0.09, 0.05, 0.35], "900 K": [-0.37, -0.19, 0.0, 0.34]}, "conductivity_mass_in_electron_masses": {"300 K": [0.4, 0.4, 0.4, 0.44], "600 K": [0.41, 0.41, 0.41, 0.45], "900 K": [0.41, 0.42, 0.42, 0.45]}, "seebeck_mass_in_electron_masses": {"300 K": [0.99, 0.99, 0.99, 1.0], "600 K": [0.99, 0.99, 0.99, 1.0], "900 K": [1.0, 1.0, 1.0, 1.0]}, "highest_power_factor_over_relaxation_time_1e10_W_per_m_K2_s": {"300 K": 11, "600 K": 29, "900 K": 52}, "doping_at_that_power_factor_per_cm3": {"300 K": 8e+19, "600 K": 2e+20, "900 K": 4e+20}, "seebeck_coefficient_at_that_power_factor_microvolt_per_K": {"300 K": -135, "600 K": -135, "900 K": -133}, "gap_of_these_bands_eV": 2.98}, "ground_state": {"method": "r²SCAN", "program": "dft", "energy_above_hull_meV_per_atom": 11, "magnetic_order": "none"}, "notes_on_the_results": {"notes": ["The bands are r²SCAN's, corrected by a fit to HSE06's own levels at 54 k-points. Near the edges the fit misses a point that is left out of it by about 1 meV, on average.", "The bands have a gap of 2.98 eV, against a gap of 2.46 eV in r²SCAN with spin–orbit coupling.", "Within 0.3 eV of their bottom, the conduction bands have minima at Γ (one valley) and at M (one valley, shared by 2 bands, 0.01 eV higher). Valleys with a barrier of under 15 meV between them count as one. Where two bands cross, the interpolation can make the crossing look like a valley.", "The sums count the calculated bands' states within 1.2 eV of the band edges, with BoltzTraP2's limit on the Fermi function's argument (fd._FD_XMAX) set to 60. For the second set, our script finds the mean squared velocity at each energy in bins of 0.005 meV, on up to eight randomly shifted k-meshes.", "BoltzTraP2 interpolated the bands from 620 k-points that symmetry leaves distinct, and misses further points near the edges by about 1 meV. The crystal's lattice planes lie up to 11.6 Å apart, so each k-point near a band edge was put on a line of 16 across the zone, at right angles to those planes. As a check, the sums were repeated with lines of half as many, and with a Fourier series that is smoother from one line to the next, each time with other random shifts. That changes the given tables of Seebeck coefficients and conductivities by 2% or less, with a coefficient's size taken as at least 86 μV/K and at most 500."]}, "run_times": {"this_property": ["r²SCAN+SOC single point with band energies, 3 runs (8 atoms, 50 k-points): from 9 s (bands at 30 k-points) to 23 s (bands at 81 k-points) on 16 vCPUs (Intel Xeon), summing to 55 s.", "r²SCAN+SOC single point with band energies, 2 runs (8 atoms, 50 k-points, bands at 6 k-points): 19 to 30 s each on 4 vCPUs (Intel Xeon).", "Gaussian-process model of a hybrid's correction to the bands, 3 runs: 1 to 2 s each on 4 vCPUs, summing to 4 s.", "HSE06+SOC single point with band energies, 2 runs (8 atoms, 16 k-points, light settings): 87 s (bands at 28 k-points) and 2.3 min (bands at 20 k-points) on 16 vCPUs (Intel Xeon).", "r²SCAN+SOC single point with band energies, 3 runs (8 atoms, 50 k-points): from 25 s to 28 s (both of those: bands at 152 k-points) on 16 vCPUs (Intel Xeon), summing to 79 s.", "BoltzTraP2, band interpolation and Boltzmann transport, 3 runs (8 atoms, 11 bands): from 16 s (343 irreducible k-points) to 29 s (620 irreducible k-points) on 4 vCPUs (AMD EPYC), summing to 68 s.", "BoltzTraP2, band interpolation and search for valleys (8 atoms, 11 bands, 171 irreducible k-points): 7 s on 4 vCPUs (AMD EPYC).", "Together these used 1.7 vCPU-hours."]}}